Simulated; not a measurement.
{"formula": "CsRu(SO4)2", "space_group": "C2/m", "property": "Mössbauer parameters", "of": {"nucleus": "99Ru"}, "method": {"name": "r²SCAN", "program": "dft", "known_error": "In our tests its isomer shifts missed 11 measured ones by 0.06 mm/s on average, of a range of 1.9."}, "notes": ["The parameters are for atoms at rest. Velocities are for the γ ray of 89.4 keV. The coupling is eQVzz, for the excited level's tabulated quadrupole moment Q of +231 mb (Stone, IAEA, INDC(NDS)-0833, 2021).", "The hyperfine field rests on the calculated magnetic order, leaves out its orbital and dipolar parts, which can be as large, and isn't given as a value. In our tests on two oxides, with parallel spins, it was 0.9 and 2.9 times the measured one.", "The isomer shift is against Ru metal, from the density at the nucleus by a straight line that is fitted to the measured shifts of 11 sites. Four of those are complex ions, which we calculated in salts of our own choice. We haven't compared this nucleus's calculated couplings with measured ones.", "The gradients are those of the magnetic state, whose order, uneven filling of the orbitals or slight distortion can give a site a gradient or an asymmetry that the structure's symmetry forbids.", "The gradient at Ru depends on how its open d shell is filled, which spin–orbit coupling, left out here, can change. In our tests on four salts of Fe with nearly degenerate d orbitals, the splittings were mostly 1.6 to 3 times too large.", "The remaining notes are on the crystal's structure and ground state.", "r²SCAN can choose the wrong magnetic order, or give one to a crystal that really has none."], "caution": "The crystal's structure or ground state is in some doubt; see the notes after the results.", "structure": {"cell": {"a": 8.177, "b": 5.218, "c": 8.652, "beta": 96.27}, "sites": [["Cs", "2a", 0, 0, 0], ["Ru", "2c", 0, 0, 0.5], ["S", "4i", 0.38, 0, 0.6783], ["O", "4i", 0.2536, 0, 0.5442], ["O", "4i", 0.3205, 0, 0.8299], ["O", "8j", 0.0098, 0.2696, 0.3318]], "relaxed_in": "r²SCAN", "starting_structure": "a calculated one from the Open Quantum Materials Database"}, "values": {"sites": {"Ru": {"isomer_shift_mm_per_s": -0.73, "quadrupole_coupling_mm_per_s": -1.29, "Vzz_1e21_V_per_m2": -16.7, "asymmetry": 0.62, "Vzz_axis": "at 72° to its shortest bond (to O)", "contact_hyperfine_field_T": null}}}, "ground_state": {"method": "r²SCAN", "program": "dft", "energy_above_hull_meV_per_atom": 0, "magnetic_order": "antiferromagnetic"}, "notes_on_the_results": {"notes": ["At Ru the calculation gives a contact hyperfine field of size 21.4 T.", "By Löwdin's projections, Ru's d orbitals hold 6.37 electrons, and dxy + dx²−y² − (dxz + dyz)/2 − dz² is −0.57, with z along the axis of Vzz. These counts move charge from anions to cations, so they compare only between sites with like neighbours, and to about 0.03 electron. A positive imbalance makes Vzz more positive, but uneven p orbitals, which aren't counted, often outweigh it.", "The remaining notes are on the crystal's structure and ground state.", "Without a U, the gap in r²SCAN of a compound with moments on an open d shell can be several times too narrow.", "The ground state leaves out spin–orbit coupling, which is strong on Ru, and can change or remove the moments, and with them the order and any gap."]}, "run_times": {"this_property": ["r²SCAN single point with electric field gradients (24 atoms, 128 k-points, spin-polarised): 37 s on 16 vCPUs (AMD EPYC).", "r²SCAN single point (24 atoms, 128 k-points, spin-polarised): 48 s on 16 vCPUs (AMD EPYC).", "Together these used 23 vCPU-minutes."]}}